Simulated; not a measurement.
{"formula": "CaGe2O5", "space_group": "C2/c", "property": "point defect", "of": {"defect": "interstitial H"}, "method": {"name": "r²SCAN supercell at one k-point, searched from several starting structures in PBEsol, corrected for its size, and set against HSE06's band edges", "program": "VASP 6.6.1, with our DFT code for the band edges and the permittivity, and pydefect 0.10.1 for the correction", "known_error": "Hydrogen's levels were 0.07 eV from measured ones on average in eight semiconductors, though in wide gaps it came out deep where a shallow state is also seen; formation energies were 0.5 eV off for Schottky and Frenkel pairs, nearly all in halides, and a like calculation of neutral oxygen vacancies was 0.8 eV off."}, "notes": ["Charges from +1 to −1 were calculated, in a supercell of 80 atoms whose images lie 9.8 Å apart. There, at one mean-value k-point, away from Γ, VASP relaxed eleven defect structures with PBEsol, and then, with r²SCAN, the best at each charge that the defect held. A relaxation stops, often at its first step in the second functional, once it is predicted to gain under 4 meV more in the first or 8 meV in the second, and that gain is counted. One that runs out of steps may have up to 50 meV left. The size correction (after Kumagai and Oba) uses a static permittivity of 10.7 to 12.2 by axis.", "Only its likeliest places were calculated, so a lower one may have been missed. Only the nearest neighbours are listed, so longer bonds may be left out. HSE06 often makes so wide a gap too narrow, by a few tenths of an eV or, in the widest, by over 2 eV, so levels may lie further from one edge or both than is given, and one just inside the true gap may be missed. The edges' error also passes into the formation energies of charged states, and of those with a shallow or localised carrier.", "The remaining notes are on the crystal's structure and ground state.", "A measured crystal that otherwise matches it is reported with a distortion to a lower symmetry, which the calculated one lacks.", "The gap in r²SCAN is typically 20 to 30% too narrow, by our tests."], "caution": "Some of these results are doubtful; see the notes after them.", "values": {"host_band_gap_eV": 4.63, "stable_charges": [1, -1], "transition_levels": [{"charges": "+1/-1", "above_valence_band_eV": 4.15, "below_conduction_band_eV": 0.47}], "formation_energy_with_fermi_level_at_valence_band_top_eV": {"+1": -2.02, "-1": 6.29}, "formation_energy_with_fermi_level_in_mid_gap_eV": 0.3, "growth_for_these_energies": {"favours_the_defect": "most", "chemical_potentials_from_elements_at_0_K_eV": {"H": -0.71}, "in_equilibrium_with": ["H₂ gas at 1000 K and 1 bar"]}}, "structure": {"cell": {"a": 6.558, "b": 8.786, "c": 6.887, "beta": 113.21}, "sites": [["Ca", "4e", 0, 0.3291, 0.25], ["Ge", "4a", 0, 0, 0], ["Ge", "4e", 0, 0.685, 0.25], ["O", "4e", 0, 0.0689, 0.25], ["O", "8f", 0.1055, 0.202, 0.6017], ["O", "8f", 0.1934, 0.44, 0.9267]], "relaxed_in": "r²SCAN", "starting_structure": "a calculated one from the Materials Project"}, "ground_state": {"method": "r²SCAN", "program": "our DFT code", "energy_above_hull_meV_per_atom": 0, "magnetic_order": "none"}, "notes_on_the_results": {"notes": ["Aligned by the mean electrostatic potential, HSE06's valence-band top lies 0.84 eV below r²SCAN's, and its conduction-band bottom 0.33 eV above r²SCAN's, whose gap is 3.46 eV with the supercell's settings. Unless it is said below, a deep level stays put while those edges move, so its depth changes by that edge's shift.", "The level (+1/−1) takes more than one electron at once (negative U), and there the charge 0 lies 0.26 eV higher with its electron self-trapped (and its self-interaction taken out).", "At a charge of +1, it has 1 O at 0.99 Å. At a charge of −1, it has 1 Ge at 1.56 Å and 1 Ca at 2.17 Å.", "The following capture's numbers are only for information, and aren't settled, since one of its two states is never stable. At a charge of 0 the defect can capture a hole from the valence-band top, which frees 4.42 eV. The atoms then move, by 3.0 amu^½ Å in mass-weighted distance, and give 1.61 eV to phonons, so the emission peaks at 2.80 eV. Of that relaxation, 0.37 eV is the correction for the cell's size, mostly for the ions' polarisation beyond it. The motion and its forces are only those within the cell. By the forces that set off that motion, the phonons' mean energy is 66 meV, and so the Huang–Rhys factor is 24. That makes the band 0.77 eV wide at half its height in the cold, and 0.83 eV at 300 K. The two states' parabolas cross 1.2 eV up, which is the classical barrier to capture without light. Any error in HSE06's gap passes into these energies. This capture is at the level (+1/0), 4.42 eV above the valence-band top and 0.21 eV below the conduction-band bottom. That isn't among the levels above, since the state at a charge of 0 misses being stable by 0.26 eV where it comes nearest. In that state the electron traps itself. 38% of its orbital is on one Ge, with 32% in all on four O nearby. The Ge's 6 bonds to O, of 1.78 to 1.97 Å, lengthen by between 0.02 and 0.28 Å.", "With the Fermi level at the valence-band top, the formation energy is 2.40 eV at a charge of 0. By these runs that charge is never stable.", "H₂ is taken as no richer than at 1000 K and 1 bar, and all else is at 0 K. Steam and hydrogen's other gaseous compounds are counted only as solids at 0 K, so in a crystal that hydrogen reduces easily the true formation energy is higher. With the Fermi level less than 2.02 eV above the valence-band top its energy is below zero, so it would form until it had pushed the Fermi level back.", "Another form of this crystal is 2 meV per atom lower, so this one may be unstable to a distortion that this supercell can't hold."]}, "run_times": {"this_property": ["Our DFT code, r²SCAN single point (16 atoms, 48 k-points): 11 s on 4 vCPUs (Intel Xeon).", "Our DFT code, HSE06 single point with band energies (16 atoms, 30 k-points, bands at 1 k-point): 35 s on 16 vCPUs (Intel Xeon).", "Our DFT code, r²SCAN single point with band energies (16 atoms, 135 k-points, bands at 4 k-points): 22 s on 4 vCPUs (Intel Xeon).", "Our DFT code, r²SCAN DFPT Γ-point phonons, permittivity and Born charges with their ground state (16 atoms, 48 k-points, further k-points of its own for the field's response): 35 s on 16 vCPUs (AMD EPYC).", "pydefect, finite-size charge corrections, 18 runs: 1 to 3 s each on 4 vCPUs (AMD EPYC), summing to 39 s.", "Its runs, timed or not, include those on the perfect crystal, and any on an element, but not those behind its hull of competing phases."]}}